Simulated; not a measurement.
{"formula": "NH4VO2(HPO4)", "space_group": "Pca2_1", "property": "Bader charges", "method": {"name": "r²SCAN+rVV10, with Bader's analysis of the density", "program": "our DFT code", "known_error": "In our tests on over 100 crystals, our DFT code's and VASP's mean charges of an element differed by 0.01 e in the median, and by about 0.3 e at most, in perchlorates, where our DFT code's match a calculation with all the electrons."}, "notes": ["Sites are numbered by element in the order of the structure's list, and are given only where an element's atoms differ by 0.05 e or more.", "A Bader charge is not an oxidation state: in a salt it's usually smaller, and in an alloy it also counts how the atoms share the space.", "Our own script averages the atoms' charges, and gives any maximum of the density on a bond between two like atoms of a non-metal or metalloid to those atoms.", "The remaining notes are on the crystal's structure and ground state.", "In our tests on thirteen oxides of pentavalent V, the gap in r²SCAN was from 13% narrower than the measured one to 30% wider, and more often wider."], "structure": {"cell": {"a": 6.753, "b": 8.59, "c": 9.129}, "sites": [["N", "4a", 0.2277, 0.2035, 0], ["H", "4a", 0.1232, 0.1801, 0.4903], ["H", "4a", 0.1631, 0.2256, 0.9004], ["H", "4a", 0.1618, 0.1067, 0.0448], ["H", "4a", 0.2101, 0.2981, 0.0682], ["H", "4a", 0.2257, 0.9082, 0.9039], ["V", "4a", 0.0337, 0.5193, 0.7616], ["P", "4a", 0.1857, 0.8081, 0.1937], ["O", "4a", 0.019, 0.7034, 0.2545], ["O", "4a", 0.0405, 0.5461, 0.9333], ["O", "4a", 0.1203, 0.7132, 0.6816], ["O", "4a", 0.1265, 0.8841, 0.0516], ["O", "4a", 0.2097, 0.4474, 0.2075], ["O", "4a", 0.2177, 0.9428, 0.3065]], "relaxed_in": "r²SCAN+rVV10", "starting_structure": "a measured one from the Crystallography Open Database"}, "values": {"mean_charges_e": {"N": -1.18, "H": 0.54, "V": 2.32, "P": 3.88, "O": -1.29}, "charges_of_unlike_sites_e": {"H1": 0.51, "H2": 0.5, "H3": 0.5, "H4": 0.51, "H5": 0.67, "O1": -1.46, "O2": -0.78, "O3": -1.44, "O4": -1.53, "O5": -1.04, "O6": -1.47}, "mean_basin_volumes_Å3": {"N": 14.7, "H": 2.3, "V": 6.9, "P": 2.8, "O": 16.1}}, "ground_state": {"method": "r²SCAN+rVV10", "program": "our DFT code", "energy_above_hull_meV_per_atom": 6, "magnetic_order": "none"}, "run_times": {"this_property": ["Our DFT code, r²SCAN+rVV10 single point with Bader charges (56 atoms, 72 k-points): 58 s on 16 vCPUs (AMD EPYC)."]}}